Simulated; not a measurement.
{"formula": "Mg3Rh2IrSn3", "space_group": "P-62m", "property": "Bader charges", "method": {"name": "r²SCAN, with Bader's analysis of the density", "program": "our DFT code", "known_error": "In our tests on over 100 crystals, our DFT code's and VASP's mean charges of an element differed by 0.01 e in the median, and by about 0.3 e at most, in perchlorates, where our DFT code's match a calculation with all the electrons."}, "notes": ["A Bader charge is not an oxidation state: in a salt it's usually smaller, and in an alloy it also counts how the atoms share the space.", "Our own script averages the atoms' charges, and gives any maximum of the density on a bond between two like atoms of a non-metal or metalloid to those atoms.", "Electrons between the atoms, as in an electride, count as an atom's unless the density has a maximum there.", "The values leave out spin–orbit coupling."], "structure": {"cell": {"a": 7.509, "c": 3.241}, "sites": [["Mg", "3f", 0.2794, 0, 0], ["Rh", "2c", "1/3", "2/3", 0], ["Ir", "1b", 0, 0, 0.5], ["Sn", "3g", 0.6276, 0, 0.5]], "relaxed_in": "r²SCAN", "starting_structure": "a calculated one from the Alexandria database"}, "values": {"mean_charges_e": {"Mg": 1.59, "Rh": -1.21, "Ir": -2.3, "Sn": -0.02}, "mean_basin_volumes_Å3": {"Mg": 5.5, "Rh": 22.9, "Ir": 28.9, "Sn": 22.4}}, "ground_state": {"method": "r²SCAN", "program": "our DFT code", "energy_above_hull_meV_per_atom": 92, "magnetic_order": "none"}, "run_times": {"this_property": ["Our DFT code, r²SCAN single point with Bader charges (9 atoms, 735 k-points): 51 s on 4 vCPUs (Intel Xeon)."]}}